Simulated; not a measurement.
{"formula": "Sn3TeSe6", "space_group": "P2_1/m", "property": "plasma frequency and Fermi velocity", "method": {"name": "r²SCAN+rVV10", "program": "The DFT code and BoltzTraP2 26.3.1", "known_error": "In our tests on 28 metals, its plasma frequencies missed the measured ones by 13% in the median and were mostly too high, most of all in the magnets Fe and FeSn, at 1.7 and 2.6 times the measured."}, "caution": "Some of these results are doubtful; see the notes after them.", "structure": {"cell": {"a": 12.593, "b": 3.944, "c": 12.322, "beta": 112.65}, "sites": [["Sn", "2e", 0.0781, 0.25, 0.2489], ["Sn", "2e", 0.3776, 0.25, 0.0553], ["Sn", "2e", 0.637, 0.25, 0.5864], ["Te", "2e", 0.7684, 0.25, 0.258], ["Se", "2e", 0.0699, 0.25, 0.656], ["Se", "2e", 0.2452, 0.25, 0.4734], ["Se", "2e", 0.4168, 0.25, 0.851], ["Se", "2e", 0.487, 0.25, 0.3611], ["Se", "2e", 0.7945, 0.25, 0.8081], ["Se", "2e", 0.7941, 0.25, 0.0593]], "relaxed_in": "r²SCAN+rVV10", "starting_structure": "a calculated one from the Alexandria database"}, "values": {"plasma_frequency_eV": null, "rms_fermi_velocity_1e5_m_per_s": null, "resistivity_times_mean_free_path_1e-16_ohm_m2": null}, "ground_state": {"method": "r²SCAN+rVV10", "program": "dft", "energy_above_hull_meV_per_atom": 119, "magnetic_order": "none"}, "notes_on_the_results": {"notes": ["BoltzTraP2 interpolated the bands from 801 irreducible k-points. The sums over the Fermi surface are at 300 K, without spin–orbit coupling. The plasma frequency is Drude's, unscreened. All electrons are taken to have one mean free path λ, which isn't calculated. Correlations that make electrons heavier are left out. The figures below failed a check, so they are only a guide, and aren't given as values.", "The plasma frequency is 0.27 eV along b, 0.26 at 9° from a and 0.11 at 9° from the normal to the ab plane, with a root mean square of 0.22. The root-mean-square velocity is 2.42 × 10⁵ m/s. On their own k-mesh, these sums have 0.009 states per eV and atom at the Fermi level.", "The resistivity times λ is 1900 × 10⁻¹⁶ Ω m² along b, 2100 at 10° from a and 7600 at 10° from the normal to the ab plane, with a harmonic mean of 2700. A product of over 999 isn't given as a value, since it is only rough, and the k-mesh's noise can make it far too low.", "With under 0.02 states per eV and atom at the Fermi level the sums are unsure, since the k-meshes may miss or misjudge such small pockets of carriers. The valence and conduction bands overlap by next to nothing, if at all, so the number of carriers depends strongly on the temperature.", "A plasma frequency under 0.2 eV may be mostly the k-mesh's noise.", "The remaining notes are on the crystal's structure and ground state.", "The ground state's bands, in r²SCAN+rVV10, touch or overlap only slightly, and that functional can close a real gap."]}, "run_times": {"this_property": ["r²SCAN+rVV10 single point with band energies, 7 runs (20 atoms, 48 k-points): from 43 s (bands at 44 k-points) to 3.2 min (bands at 801 k-points) on 16 vCPUs (Intel Xeon), summing to 11 min.", "BoltzTraP2, band interpolation and Boltzmann transport, 4 runs (20 atoms, 5 bands): from 2 s (290 irreducible k-points) to 6 s (801 irreducible k-points) on 4 vCPUs (Intel Xeon), summing to 14 s.", "Together these used 2.9 vCPU-hours."]}}